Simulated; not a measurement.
{"formula": "Zn2GeSiN4", "space_group": "I-4", "property": "second-order optical susceptibility", "method": {"name": "r²SCAN perturbation theory to third order, for the electrons at low frequency with the ions held", "program": "The DFT code, with our own scripts for the figures over directions", "known_error": "In our tests on 17 crystals with gaps over 1.5 eV in r²SCAN, a main entry was typically 15% from the one measured with infrared light and at worst 3 times it, in NaNO₂, and small entries were far rougher."}, "notes": ["The response has local fields but no excitons, and keeps r²SCAN's own gap, which is about 3.0 eV on its k-mesh, though a mesh can miss the band edges.", "d is half of χ⁽²⁾, in Voigt's notation with x, y and z along a, b and c. Symmetry, and Kleinman's at low frequency, gives the entries that aren't listed, and all change sign in the inverted crystal.", "A powder's d is Kurtz and Perry's root mean square over orientations, which ignores phase matching. The largest d is a size, without its sign.", "The remaining notes are on the crystal's structure and ground state.", "The gap in r²SCAN is typically 20 to 30% too narrow, by our tests."], "structure": {"cell": {"a": 4.496, "c": 8.515}, "sites": [["Zn", "2a", 0, 0, 0], ["Zn", "2c", 0, 0.5, 0.25], ["Ge", "2b", 0, 0, 0.5], ["Si", "2d", 0, 0.5, 0.75], ["N", "8g", 0.2059, 0.2607, 0.6299]], "relaxed_in": "r²SCAN", "starting_structure": "a calculated one from the Open Quantum Materials Database"}, "values": {"powder_d_pm_per_V": 3.87, "largest_d_with_pump_and_harmonic_polarised_alike_pm_per_V": 5.29, "light_polarised_for_that_d": "at θ = 55° from z and φ = −38° from x", "d_pm_per_V": {"d14": 4.46, "d31": -1.04}, "refractive_indices_for_light_polarised": {"across c": 2.277, "along c": 2.268}, "miller_ratio_pm_per_V": 0.053}, "ground_state": {"method": "r²SCAN", "program": "dft", "energy_above_hull_meV_per_atom": 9, "magnetic_order": "none"}, "notes_on_the_results": {"notes": ["Miller's ratio is the powder's d over the cube of the mean linear susceptibility. The run bounds its own numerical error at 0.03 pm/V in an entry of d."]}, "run_times": {"this_property": ["r²SCAN DFPT Raman tensors and χ⁽²⁾ with their ground state (8 atoms, 4×4×4 k-mesh, 640-point k-mesh for the field's response in a reduced basis): 18 min on 16 vCPUs (AMD EPYC)."]}}